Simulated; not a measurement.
{"formula": "HoPO4", "space_group": "I4_1/amd", "property": "Seebeck coefficient against doping and temperature", "of": {"carriers": "electrons"}, "method": {"name": "Boltzmann equation at a constant relaxation time, on r²SCAN's bands with spin–orbit coupling", "program": "VASP 6.6.1 and BoltzTraP2 26.3.1", "known_error": "In our only tests with gaps over 1 eV in r²SCAN, on three oxides and TiCoSb, whose gaps reach 2.2 eV, it fell short of all 14 measured coefficients, typically by a third."}, "notes": ["The bands are VASP's, with its own PAW files, since our DFT code can't give spin–orbit coupling with the PAW files that we made to hold 4f in the core. So their gap without the coupling can differ from the ground state's.", "BoltzTraP2 interpolated the bands from 186 k-points that symmetry leaves distinct, and misses further points near the edges by about 3 meV.", "Each mass is that of one parabolic band with as many electrons and the same conductivity or Seebeck coefficient.", "The values without an axis are for grains of all orientations side by side.", "While one sign of carrier conducts, the coefficient depends on how the relaxation time changes with energy, and not on its length. The second set of values has scattering in proportion to the density of states, which in doped crystals missed measurements by more, nearly always falling short, and sometimes had the wrong sign.", "Doping only moves the Fermi level in the static crystal's bands, which is crude at 10²¹ per cm³. Phonon drag and polarons are left out, and whether the crystal can be so doped or so heated isn't calculated.", "The remaining notes are on the crystal's structure and ground state.", "Ho is calculated as trivalent, with its 4f electrons held in the core, so their moment and levels are left out. Its PAW file is pslibrary's, regenerated with an added f projector that was set by agreement with VASP.", "The gap in r²SCAN is usually too narrow, but the 4f levels that are left out, above all Pr's and Tb's, can really lie inside a wide gap, and make the real one narrower still."], "caution": "Some of these results are doubtful; see the notes after them.", "structure": {"origin_choice": 2, "cell": {"a": 6.862, "c": 5.993}, "sites": [["Ho", "4a", 0, 0.75, 0.125], ["P", "4b", 0, 0.25, 0.375], ["O", "16h", 0, 0.0746, 0.2146]], "relaxed_in": "r²SCAN", "starting_structure": "a measured one from the Crystallography Open Database"}, "values": {"net_doping_per_cm3": [1e+18, 1e+19, 1e+20, 1e+21], "seebeck_coefficient_microvolt_per_K": {"300 K": [-672, -474, -280, -109], "600 K": [-762, -564, -367, -180], "900 K": [-812, -613, -416, -223]}, "seebeck_coefficient_with_scattering_by_density_of_states_microvolt_per_K": {"300 K": [-608, -411, -221, -63], "600 K": [-704, -506, -310, -130], "900 K": [-763, -565, -367, -181]}, "seebeck_coefficient_by_axis_microvolt_per_K": {"a": {"300 K": [-672, -474, -280, -108], "600 K": [-764, -566, -369, -183], "900 K": [-817, -619, -421, -229]}, "c": {"300 K": [-674, -476, -282, -112], "600 K": [-757, -558, -361, -170], "900 K": [-795, -596, -398, -202]}}, "conductivity_over_relaxation_time_1e18_per_ohm_m_s": {"300 K": [0.019, 0.19, 1.8, 17], "600 K": [0.016, 0.16, 1.6, 15], "900 K": [0.014, 0.14, 1.4, 13]}, "conductivity_over_relaxation_time_by_axis_1e18_per_ohm_m_s": {"a": {"300 K": [0.021, 0.2, 2.0, 19], "600 K": [0.018, 0.18, 1.8, 17], "900 K": [0.016, 0.16, 1.6, 15]}, "c": {"300 K": [0.015, 0.15, 1.5, 14], "600 K": [0.013, 0.13, 1.3, 12], "900 K": [0.011, 0.11, 1.0, 9.8]}}, "fermi_level_above_the_conduction_band_bottom_eV": {"300 K": [-0.13, -0.08, -0.01, 0.08], "600 K": [-0.33, -0.21, -0.09, 0.05], "900 K": [-0.55, -0.37, -0.19, 0.0]}, "conductivity_mass_in_electron_masses": {"300 K": [1.5, 1.5, 1.5, 1.6], "600 K": [1.7, 1.7, 1.8, 1.9], "900 K": [2.0, 2.0, 2.0, 2.1]}, "seebeck_mass_in_electron_masses": {"300 K": [4.0, 4.0, 4.0, 4.0], "600 K": [4.0, 4.0, 4.0, 4.0], "900 K": [3.9, 3.9, 3.9, 3.9]}, "highest_power_factor_over_relaxation_time_1e10_W_per_m_K2_s": {"300 K": 22, "600 K": 48, "900 K": 67}, "doping_at_that_power_factor_per_cm3": {"300 K": 6e+20, "600 K": 1e+21, "900 K": 1e+21}, "seebeck_coefficient_at_that_power_factor_microvolt_per_K": {"300 K": -144, "600 K": -180, "900 K": -223}, "gap_of_these_bands_eV": 6.85}, "ground_state": {"method": "r²SCAN", "program": "our DFT code", "energy_above_hull_meV_per_atom": 0, "magnetic_order_without_4f_moments": "none"}, "notes_on_the_results": {"notes": ["The bands have a gap of 6.85 eV, against a gap of 6.88 eV without spin–orbit coupling. The 4f electrons of Ho are held in the core. That leaves out their moments, which would scatter the carriers, and their levels, which may lie in the gap and trap them.", "Within 0.3 eV of their bottom, the conduction bands have minima at a point near k = (0.35, 0.35, 0) (4 valleys), at Γ (one valley, 0.04 eV higher) and at a point near k = (0.11, 0.11, 0) (4 valleys, 0.23 eV higher). Here k is in the reciprocal axes of the conventional cell. Valleys with a barrier of under 15 meV between them count as one.", "The highest power factor is sought among the dopings of 10¹⁷ to 10²¹ per cm³ that give the coefficient the carriers' own sign, and leave the Fermi level within 0.5 eV of the gap. At 600 and 900 K it is still rising at one of those limits.", "The remaining notes are on the crystal's structure and ground state.", "Learned potentials relaxed some other structures of this formula and put them higher, and DFT didn't calculate them, so one may still be lower."]}, "run_times": {"this_property": ["VASP, r²SCAN single point, 2 runs (12 atoms): 64 s (32 k-points, light settings) and 1.8 min (144 k-points) on 4 vCPUs (AMD EPYC).", "VASP, r²SCAN single point with band energies (12 atoms, 4×4×4 k-mesh, bands at 61 k-points): 3.8 min on 4 vCPUs (AMD EPYC).", "VASP, r²SCAN+SOC single point with band energies, 3 runs (12 atoms, 4×4×4 k-mesh): from 8.6 min (bands at 27 k-points) to 22 min (bands at 159 k-points) on 16 vCPUs (AMD EPYC), summing to 42 min.", "BoltzTraP2, band interpolation and Boltzmann transport (12 atoms, 22 bands, 186 irreducible k-points): 12 s on 4 vCPUs (AMD EPYC).", "BoltzTraP2, band interpolation and search for valleys (12 atoms, 22 bands, 186 irreducible k-points): 4 s on 4 vCPUs (AMD EPYC).", "Together these used 12 vCPU-hours."]}}